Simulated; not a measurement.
{"formula": "NiTeSe4", "space_group": "C2/m", "property": "Bader charges", "method": {"name": "r²SCAN+rVV10, with Bader's analysis of the density", "program": "our DFT code", "known_error": "In our tests on over 100 crystals, our DFT code's and VASP's mean charges of an element differed by 0.01 e in the median, and by about 0.3 e at most, in perchlorates, where our DFT code's match a calculation with all the electrons."}, "notes": ["A Bader charge is not an oxidation state: in a salt it's usually smaller, and in an alloy it also counts how the atoms share the space.", "Our own script averages the atoms' charges, and gives any maximum of the density on a bond between two like atoms of a non-metal or metalloid to those atoms.", "Electrons between the atoms, as in an electride, count as an atom's unless the density has a maximum there.", "The values leave out spin–orbit coupling.", "The remaining notes are on the crystal's structure and ground state.", "Without a U, r²SCAN+rVV10 can turn an insulating sulfide or selenide with moments into a metal, as r²SCAN did GaV₄S₈ in our tests, though most such metals had no gap in HSE06 either."], "caution": "The crystal's structure or ground state is in some doubt; see the notes after the results.", "values": {"mean_charges_e": {"Ni": 0.54, "Te": 0.82, "Se": -0.34}, "mean_basin_volumes_Å3": {"Ni": 10.8, "Te": 22.0, "Se": 25.9}}, "structure": {"cell": {"a": 11.458, "b": 3.695, "c": 6.542, "beta": 100.43}, "sites": [["Ni", "2a", 0, 0, 0], ["Te", "2d", 0, 0.5, 0.5], ["Se", "4i", 0.1364, 0, 0.3302], ["Se", "4i", 0.3794, 0, 0.0895]], "relaxed_in": "r²SCAN+rVV10", "starting_structure": "a calculated one from the Open Quantum Materials Database"}, "ground_state": {"method": "r²SCAN+rVV10", "program": "our DFT code", "energy_above_hull_meV_per_atom": 109, "magnetic_order": "ferromagnetic", "kind_of_order_is_decided_in_this_method": false}, "notes_on_the_results": {"notes": ["The remaining notes are on the crystal's structure and ground state.", "The crystal's relaxation began in space group P-1 with 6 atoms in the primitive cell, and ended within 0.03 Å of the higher symmetry of space group C2/m.", "The magnetic order is undecided, since the lowest states are too close to rank with confidence. DFT often gives a metal weak moments that the real one lacks, so this one's may not be real."]}, "run_times": {"this_property": ["Our DFT code, r²SCAN+rVV10 single point with Bader charges (6 atoms, 702 k-points, spin-polarised): 77 s on 16 vCPUs (AMD EPYC)."]}}